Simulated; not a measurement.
{"formula": "Li2ZnMn3O8", "space_group": "P2_13", "property": "Bader charges", "method": {"name": "r²SCAN+U (U = 1.7 eV on Mn), with Bader's analysis of the density", "program": "our DFT code", "known_error": "In our tests on over 100 crystals, our DFT code's and VASP's mean charges of an element differed by 0.01 e in the median, and by about 0.3 e at most, in perchlorates, where our DFT code's match a calculation with all the electrons."}, "notes": ["A Bader charge is not an oxidation state: in a salt it's usually smaller, and in an alloy it also counts how the atoms share the space.", "Our own script averages the atoms' charges, and gives any maximum of the density on a bond between two like atoms of a non-metal or metalloid to those atoms.", "The remaining notes are on the crystal's structure and ground state.", "In our tests on oxides, the gap in r²SCAN with a U missed measured ones by 0.5 eV on average, and was about as often too wide as too narrow.", "r²SCAN+U can choose the wrong magnetic order, or give one to a crystal that really has none."], "structure": {"cell": {"a": 8.162}, "sites": [["Li", "4a", 0.0037, 0.0037, 0.0037], ["Li", "4a", 0.6253, 0.6253, 0.6253], ["Zn", "4a", 0.2456, 0.2456, 0.2456], ["Mn", "12b", 0.125, 0.1287, 0.6267], ["O", "4a", 0.3853, 0.3853, 0.3853], ["O", "4a", 0.8647, 0.8647, 0.8647], ["O", "12b", 0.1006, 0.1274, 0.3914], ["O", "12b", 0.1215, 0.1499, 0.8559]], "relaxed_in": "r²SCAN+U (U = 1.7 eV on Mn)", "starting_structure": "a calculated one from the Materials Project"}, "values": {"mean_charges_e": {"Li": 0.9, "Zn": 1.38, "Mn": 2.0, "O": -1.15}, "mean_basin_volumes_Å3": {"Li": 3.0, "Zn": 10.6, "Mn": 6.6, "O": 12.4}}, "ground_state": {"method": "r²SCAN+U", "program": "our DFT code", "energy_above_hull_meV_per_atom": 0, "magnetic_order": "ferromagnetic"}, "notes_on_the_results": {"notes": ["The remaining notes are on the crystal's structure and ground state.", "The gap depends on the magnetic order: on the k-points of the final runs in r²SCAN+U, an order with opposed spins at +5.4 meV per Mn has a gap about 0.4 eV wider than the given order's."]}, "run_times": {"this_property": ["Our DFT code, r²SCAN+U single point with Bader charges (56 atoms, 128 k-points, spin-polarised): 1.7 min on 16 vCPUs (AMD EPYC)."]}}